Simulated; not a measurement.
{"formula": "AgO", "space_group": "P4_2/mmc", "property": "orbital make-up of the electronic states", "method": {"name": "r²SCAN, with Löwdin's projections of the states", "program": "our DFT code", "known_error": "In our tests on 61 crystals, our DFT code and VASP agreed within 0.05 eV on a centre and 1 point on a share nine times in ten, but another choice of orbitals often changes a share by 10 to 60% of itself, and typically moves a centre by 0.1 eV, or by 0.3 for an early metal's d and 0.7 for a metal's p."}, "notes": ["Our DFT code projects the states on free atoms' orbitals, made orthogonal by Löwdin's method, and our own script averages over energy, so counts and shares are approximate.", "A shell's centre is the mean energy of the middle 80% of its filled states, over all its element's atoms, and its marks are the means around their 10% and 90% points. Its count includes its share of the bonds, so a formally empty shell has one too.", "What a shell has below the lowest energy that is counted, as in the 2s bands of N, O and F, is left out, so its count can be short.", "Energies are from the Fermi level, and states are counted down to −12 eV. A shell may have gaps between its marks, so its centre is a mean and needn't be a level. Weight in a distant band can pull a mark far out, and the centre too.", "Densities of states are of both spins, and are converged to about 5%, except beside narrow peaks and in dips. Those at the Fermi level are averaged over about 0.1 eV, so beside a steep edge they take in its tail.", "The rest of the states lies in shells that aren't named, such as most elements' outer s, or in no orbital, as between the atoms. Most metals' empty p shells aren't projected on, so their neighbours' counts and shares take in part of that weight."], "caution": "The crystal's structure or ground state is in some doubt; see the notes after the results.", "values": {"filled_shells": {"Ag 4d": {"electrons_per_atom": 9.4, "centre_eV": -4.07, "lower_mark_eV": -6.2, "upper_mark_eV": -2.1}, "O 2p": {"electrons_per_atom": 5.0, "centre_eV": -4.23, "lower_mark_eV": -6.5, "upper_mark_eV": -1.5}}, "states_at_the_fermi_level_per_eV_per_atom": 0.42, "mean_states_per_eV_per_atom_in_ranges_from_the_fermi_level": {"−1.5 to 0 eV": 0.32, "−0.3 to 0 eV": 0.46, "0 to 0.3 eV": 0.43, "0 to 1.5 eV": 0.34}, "shares_at_the_fermi_level_percent": {"O 2p": 52, "Ag 4d": 42, "the rest": 6}, "states_at_the_fermi_level_per_eV_per_atom_of_its_element": {"Ag 4d": 0.35, "O 2p": 0.44}}, "structure": {"cell": {"a": 3.237, "c": 5.543}, "sites": [["Ag", "2c", 0, 0.5, 0], ["O", "2e", 0, 0, 0.25]], "relaxed_in": "r²SCAN", "starting_structure": "a calculated one from the Materials Project"}, "ground_state": {"method": "r²SCAN", "program": "our DFT code", "energy_above_hull_meV_per_atom": 0, "magnetic_order": "none"}, "notes_on_the_results": {"notes": ["Within 1.5 eV of the Fermi level the density of states, per eV and atom and averaged over about 0.1 eV, is highest (1.04) at +0.55 eV. It stays above half of that from +0.33 to +0.68 eV. Within 1.5 eV of the Fermi level it is lowest (0.008) at +1.20 eV.", "The remaining notes are on the crystal's structure and ground state.", "The crystal's relaxation began in space group C2/c with 4 atoms in the primitive cell, and ended within 0.03 Å of the higher symmetry of space group P4_2/mmc.", "By the formula's charges, there are holes on its Ag or its anions, which r²SCAN may spread too far. So the real crystal may have moments or a gap, as most other salts with such holes do in our calculations."]}, "run_times": {"this_property": ["Our DFT code, r²SCAN single point with density of states (4 atoms, 847 k-points, 4,800-point k-mesh for the density of states): 15 s on 4 vCPUs (AMD EPYC)."]}}